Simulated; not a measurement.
{"formula": "YAg2", "space_group": "I4/mmm", "property": "electron–phonon coupling and superconductivity", "method": {"name": "Harmonic phonons and their coupling to the electrons by linear response in r²SCAN, without spin–orbit coupling, and then the isotropic Eliashberg equations, with an assumed μ* of 0.13, the conventional value (arXiv:cond-mat/9604124), which we take at the phonons' root mean square energy", "program": "dft", "known_error": "In our tests on 39 superconductors it gave 0.3 to 5.5 times the measured transition temperature, and typically 1.3 times, on 20 its λ was typically 1.5 times the value inferred from experiment, and a few metals that hardly superconduct, or don't, got transitions of up to 12 K."}, "notes": ["The mesh of phonons stands for a supercell 11 Å wide. The electrons' smearing of 0.4 eV, with which the phonons were calculated, can hide a weak charge-density wave. For the sums over the Fermi surface, the phonons and their coupling were interpolated onto a much denser mesh.", "A transition temperature of zero means that none was found down to 0.1 K."], "caution": "Some of these results are doubtful; see the notes after them.", "structure": {"cell": {"a": 3.715, "c": 9.226}, "sites": [["Y", "2a", 0, 0, 0], ["Ag", "4e", 0, 0, 0.3291]], "relaxed_in": "r²SCAN", "starting_structure": "a calculated one from the Materials Project"}, "values": {"electron_phonon_coupling_lambda": 0.19, "lambda_by_the_element_that_moves": {"Y": 0.07, "Ag": 0.12}, "three_lowest_branches_share_of_lambda_percent": 45, "most_strongly_coupled_share_of_the_zone_that_gives_half_of_lambda_percent": 40, "superconducting_temperature_K": 0.0, "superconducting_temperature_at_other_mu_star_K": {"0.10": 0, "0.16": 0}, "superconducting_temperature_anisotropic_K": 0.0, "sommerfeld_coefficient_with_phonon_enhancement_mJ_per_K2_per_mol_of_formula_units": 3.2, "states_of_both_spins_at_fermi_level_per_eV_per_atom": 0.39, "plasma_energy_eV": 4.6, "root_mean_square_fermi_speed_1e6_m_per_s": 0.66, "coupling_weighted_logarithmic_mean_phonon_energy_meV": 11, "coupling_weighted_root_mean_square_phonon_energy_meV": 14, "lambda_times_mean_square_phonon_energy_meV2": 36, "phonon_energy_below_which_half_of_lambda_lies_meV": 11, "highest_phonon_energy_meV": 22}, "ground_state": {"method": "r²SCAN", "program": "dft", "energy_above_hull_meV_per_atom": 0, "magnetic_order": "none"}, "notes_on_the_results": {"notes": ["With an eighth of the points on the mesh for the Fermi surface, λ comes out within 1%. The full mesh's density of states is within 3% of the converged one. The phonons' own mesh wasn't refined. The phonons were calculated directly at none of the wavevectors that would double the primitive cell, so an instability there could be missed.", "The remaining notes are on the crystal's structure and ground state.", "Learned potentials relaxed some other structures of this formula and put them higher, and DFT didn't calculate them, so one may still be lower."]}, "run_times": {"this_property": ["r²SCAN single point (3 atoms, 147 k-points): 4 s on 4 vCPUs (AMD EPYC).", "r²SCAN relaxation (3 atoms, 576 k-points, 2 steps): 7 s on 4 vCPUs (AMD EPYC).", "r²SCAN relaxation (3 atoms, 3,888 k-points, 2 steps): 6 s on 16 vCPUs (AMD EPYC).", "r²SCAN DFPT electron–phonon coupling with its ground state, Boltzmann resistivity and Eliashberg equations (3 atoms, 9×9×9 k-mesh, 3×3×3 q-mesh, 22×22×22 fine k- and q-mesh): 10 min on 16 vCPUs (AMD EPYC).", "Together these used 2.8 vCPU-hours."]}}